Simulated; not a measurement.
{"formula": "CrPaS4", "space_group": "C2/c", "property": "refractive index and optical absorption", "method": {"name": "r²SCAN by independent particles, moved to HSE06's gap, without excitons, local fields, phonons or spin–orbit coupling", "program": "dft", "known_error": "We have no test on magnets, and in our tests on 54 other crystals with direct gaps over 1.2 eV, it missed the refractive index measured below the gap by 3% on average."}, "notes": ["In a magnet one shift for all transitions is crude, and those within an ion's own shell, which colour many such crystals, are missing. If p, d or f levels of Pa form a band edge, spin–orbit coupling mixes them, which can brighten a weak or forbidden transition, though not one that parity forbids, and can shrink the spread between polarisations. r²SCAN misplaces the f levels of Pa, so the transitions from or to them are unreliable.", "Spin–orbit coupling, which is left out, narrows the band gap by an estimated 0.09 eV, and may move the onsets by as much.", "HSE06 can open a false gap in a magnetic chalcogenide, pnictide or intermetallic compound of V, Cr, Fe, Co or Ni that is really a metal, or make a real gap far too wide: in one of our tests three times the measured one.", "The onsets share the error of HSE06's gap. In our tests on 44 magnetic insulators of 3d metals, HSE06 missed the measured gap, mostly an edge of absorption, by 0.7 eV on average, and was usually too wide.", "Coordinates of k are in the reciprocal axes of the conventional cell.", "The remaining notes are on the crystal's structure and ground state.", "Few compounds of Pa have been made, so a missing competing phase is likelier than usual.", "r²SCAN can choose the wrong magnetic order, or give one to a crystal that really has none."], "caution": "The crystal's structure or ground state is in some doubt; see the notes after the results.", "values": {"refractive_index_at_long_wavelengths": 2.77, "electronic_permittivity": 7.69, "refractive_index_at_589_nm": 3.15, "refractive_index_at_589_nm_by_polarisation": {"along c": 2.88, "perpendicular to the bc plane": 3.28, "along b": 3.29}, "birefringence_at_long_wavelengths": 0.284, "birefringence_at_589_nm": 0.414, "abbe_number": null, "onset_of_direct_absorption_at_1_per_μm_eV": 2.29, "onset_above_band_gap_eV": 0.2, "onset_of_direct_absorption_at_10_per_μm_eV": 2.74, "direct_absorption_at_589_nm_per_μm": 0, "efficiency_of_an_ideal_solar_cell_0.5_μm_thick_by_direct_absorption_percent": 15.3}, "structure": {"cell": {"a": 7.357, "b": 14.195, "c": 6.295, "beta": 122.31}, "sites": [["Cr", "4e", 0, 0.0651, 0.25], ["Pa", "4e", 0, 0.3316, 0.25], ["S", "8f", 0.2093, 0.0542, 0.7034], ["S", "8f", 0.236, 0.1854, 0.255]], "relaxed_in": "r²SCAN", "starting_structure": "a calculated one from the Alexandria database"}, "ground_state": {"method": "r²SCAN", "program": "dft", "energy_above_hull_meV_per_atom": 48, "magnetic_order": "ferromagnetic"}, "notes_on_the_results": {"notes": ["Every transition is moved up by 0.96 eV, which makes the least direct gap 2.21 eV, as in HSE06. The band gap in HSE06 is 2.09 eV, and without phonons nothing is absorbed between the two.", "The transition across r²SCAN's least direct gap, at a point near k = (0.56, 0, −0.58), is weak: its Kane energy 2|p|²/m is 0.04 eV, as a mean over polarisations. The first transition at that point whose mean Kane energy is 1 eV or more lies 1.87 eV higher.", "Some polarisation reaches 1 per μm at 2.24 eV, and at 2.43 eV all of them do, a spread of 0.19 eV. The first polarisation lies at 15° from a and the last at 12° from c, 84° apart.", "Up to 9 eV, the mean ε₂, smoothed by 0.1 eV, has a peak of 9.5 at 4.2 eV.", "The mean index rises by 0.4807 from 656 to 486 nm, for an Abbe number of 4.5, which doesn't count, since the crystal absorbs at or near those wavelengths.", "Sunlight (AM1.5G) offers 12.6 mA/cm² above the band gap of 2.09 eV, of which a film 500 nm thick on a mirror, with no reflection at its front, absorbs 9.3 by direct transitions. With only the radiative loss of a perfect absorber with that gap, a film's efficiency would be 15.3%.", "The remaining notes are on the crystal's structure and ground state.", "Without a U, the gap in r²SCAN of a compound with moments on an open d shell can be several times too narrow."]}, "run_times": {"this_property": ["HSE06 single point with band energies (12 atoms, 36 k-points, bands at 7 k-points, spin-polarised): 4.9 min on 16 vCPUs (Intel Xeon).", "r²SCAN single point with independent-particle optics, 2 runs (12 atoms, 192 k-points, spin-polarised): 54 s (1 k-point for the optics, 52 empty bands) and 17 min (86 empty bands, k·p interpolation between the k-points) on 16 vCPUs (Intel Xeon).", "Together these used 6.0 vCPU-hours."]}}